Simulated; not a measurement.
{"formula": "Ca3B2N4", "space_group": "Pnnm", "property": "point defect", "of": {"defect": "Ca vacancy", "site": ["Ca", "2a", 0, 0, 0]}, "method": {"name": "HSE06 supercell at one k-point, with the atoms held where r²SCAN left them after a search in PBEsol, and corrected for its size", "program": "VASP 6.6.1, with our DFT code for the band gap and the permittivities, and pydefect 0.10.1 for the correction", "known_error": "This sort of defect wasn't checked systematically, but donors' levels deeper than 0.1 eV were 0.3 eV from measured ones on average, and anion vacancies' 0.5 eV; it binds localised holes less deeply than our study in r²SCAN, by up to 2 eV in the widest gaps."}, "notes": ["Only the nearest neighbours are listed, so longer bonds may be left out.", "The remaining notes are on the crystal's structure and ground state.", "The gap in r²SCAN is typically 20 to 30% too narrow, by our tests."], "caution": "Some of these results are doubtful; see the notes after them.", "values": {"host_band_gap_eV": 3.57, "stable_charges": null, "transition_levels": [{"charges": "+1/-2", "above_valence_band_eV": null, "below_conduction_band_eV": null}]}, "structure": {"cell": {"a": 7.354, "b": 10.429, "c": 10.191}, "sites": [["Ca", "2a", 0, 0, 0], ["Ca", "2b", 0, 0, 0.5], ["Ca", "2c", 0, 0.5, 0], ["Ca", "4g", 0.2471, 0.2416, 0], ["Ca", "8h", 0.0096, 0.7394, 0.2536], ["B", "4g", 0.259, 0.7399, 0], ["B", "8h", 0.238, 0.0043, 0.2553], ["N", "4g", 0.0773, 0.7457, 0], ["N", "4g", 0.4392, 0.728, 0], ["N", "8h", 0.2067, 0.1031, 0.1762], ["N", "8h", 0.2337, 0.4082, 0.1602]], "relaxed_in": "r²SCAN", "starting_structure": "a calculated one from the Alexandria database"}, "ground_state": {"method": "r²SCAN", "program": "our DFT code", "energy_above_hull_meV_per_atom": 0, "magnetic_order": "none"}, "notes_on_the_results": {"notes": ["Charges from +2 to −2 were calculated, in a supercell of 108 atoms whose images lie 12.6 Å apart. There, at one mean-value k-point, away from Γ, VASP relaxed 23 defect structures with PBEsol, and then, with r²SCAN, the best at each charge that the defect held. A relaxation stops, often at its first step in the second functional, once it is predicted to gain under 4 meV more in the first or 8 meV in the second, and that gain is counted. One that runs out of steps may have up to 50 meV left. The size correction (after Kumagai and Oba) uses a static permittivity of 13.5 to 14.4 by axis. Of three sites it is on the one that is lowest at a charge of −2, by 0.06 and 0.40 eV in PBEsol. Its other charges were started only there, and on another site its levels may differ. Of the five sites that Ca has, only three were calculated.", "VASP then ran HSE06 on three of the defect's structures and on the perfect cell, with the atoms held. Those are the states that were stable in r²SCAN or might become so, and the hybrid hasn't tested any other charge. The valence-band top is the perfect cell's highest level, moved by r²SCAN's step from its k-point to the true top, and the gap of 3.6 eV is HSE06's by our DFT code.", "As the Fermi level rises through the gap, the defect's charge seems to go from +1 to −2. (+1/−2) isn't settled: at a charge of 0, a further hole may well be held like the one before it, but this method can't show by how much. The charge of +1 may not be stable at all, since the state at a charge of −1 may lie lower.", "Counting from the valence-band top, the study from r²SCAN's energies, in the same gap, has (0/−1) not settled; (−1/−2) at 0.72 eV. That study's energy at a charge of −1 isn't plain r²SCAN's, whose self-interaction tends to spread a carrier. The trapped hole's energy is taken from its orbital, as calculated in the same structure without that carrier.", "At a charge of −2, its 6 nearest N (at first 2.59 to 2.71 Å away) move about 0.35 Å outwards, its 2 nearest Ca (at first 3.11 Å away) move about 0.2 Å inwards, and its 4 nearest B (at first 3.14 Å away) move about 0.1 Å outwards. At a charge of +1, with one unpaired electron and 70% of the atoms' spin on two N, one N atom nearby moves 1.4 Å, and then has 1 N at 1.32 Å and 1 B at 1.38 Å, while one other N atom moves 1.4 Å.", "With self-interaction taken out, the study in r²SCAN traps a hole 0.72 eV from the valence-band top, at a charge of −1. Methods can differ by half an eV or more on such a carrier, even on one structure.", "At a charge of +2 and 0 at least one starting structure didn't settle, or rearranged the whole cell, and is left out. At a charge of 0 or above, the vacancy's holes can bond the anions around it in many ways. So further starting structures brought those anions together, or moved one towards the empty site. The most promising new structures, if any, were also relaxed in r²SCAN, and count where it finds them clearly lower. A still lower one isn't ruled out.", "These further numbers aren't settled. A state at a charge of −1 isn't counted, since a carrier is bound less than in r²SCAN with its self-interaction taken out. If it is counted, then by HSE06's own states, at +1, −1 and −2, the metastable (−1/−2) lies 0.26 eV above the valence-band top, and (+1/−2) lies 0.30 eV above the valence-band top.", "HSE06 often makes so wide a gap too narrow, by a few tenths of an eV or, in the widest, by over 2 eV, so levels may lie further from one edge or both than is given, and one just inside the true gap may be missed.", "Another form of this crystal is 3 meV per atom lower, so this one may be unstable to a distortion that this supercell can't hold."]}, "run_times": {"this_property": ["Our DFT code, r²SCAN single point (54 atoms, 3×3×3 k-mesh): 15 s on 16 vCPUs (AMD EPYC).", "Our DFT code, HSE06 single point (54 atoms, 3×3×3 k-mesh): 4.8 min on 32 vCPUs (AMD EPYC).", "Our DFT code, r²SCAN single point with band energies (54 atoms, 36 k-points, bands at 4 k-points): 28 s on 16 vCPUs (AMD EPYC).", "Our DFT code, r²SCAN DFPT Γ-point phonons, permittivity and Born charges with their ground state (54 atoms, 24 k-points, further k-points of its own for the field's response): 4.8 min on 16 vCPUs (AMD EPYC).", "pydefect, finite-size charge corrections, 30 runs: 2 to 4 s each on 4 vCPUs (AMD EPYC), summing to 75 s.", "Its runs, timed or not, include those on the perfect crystal, and the semilocal search for the defect's structures."]}}